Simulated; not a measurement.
{"material": "amorphous B₆₁C₃₁N₈ at 1.539 g/cm³", "nominal_atomic_percent": {"B": 61.0, "C": 31.0, "N": 8.0}, "how_its_cells_were_made": "Learned potentials (NEPs) cooled 6 melts of about 100 atoms (starting temperature 2900 to 3600 K) at 7 to 27 K/ps, at the stated density. Of several coolings of each, the amorphous one of lowest energy was annealed by the learned potential PET-MAD. The amorphous ones were 6 from NEP89. VASP, in r²SCAN+rVV10 without spin, then relaxed each glass's atoms at 0 K. Springs hindered gas molecules from forming while it was hot. The density is an input. So fast a quench leaves far more dangling bonds than a real film has, and the composition may really crystallise or unmix.", "remarks": ["Some of these results are doubtful; see the notes after them."], "cell": "Number 2 of 3. One cell's values scatter about the glass's.", "atoms_in_the_cell": {"B": 62, "C": 31, "N": 8}, "structure": {"method": "A learned potential's quench, last relaxed in r²SCAN+rVV10 by our DFT code.", "cubic_cell_side_angstrom": 10.76, "positions_angstrom": {"B": [[7.16, 9.17, 3.54], [0.82, 5.34, 3.13], [10.49, 5.07, 1.23], [1.86, 1.8, 5.51], [1.94, 2.69, 7.96], [7.99, 5.33, 2.17], [3.34, 8.89, 9.67], [6.43, 0.16, 6.98], [6.59, 3.22, 2.28], [7.83, 2.91, 8.15], [1.37, 3.82, 0.96], [10.43, 0.82, 4.46], [0.59, 2.78, 3.31], [8.31, 10.14, 8.85], [7.25, 4.21, 0.99], [4.53, 1.61, 1.28], [6.29, 4.96, 2.32], [5.46, 1.49, 9.67], [2.9, 9.99, 3.51], [3.83, 0.13, 0.34], [7.38, 4.16, 3.63], [8.81, 0.24, 6.36], [6.41, 10.55, 0.98], [1.97, 0.65, 3.42], [3.85, 1.04, 6.86], [7.83, 3.64, 6.55], [0.17, 9.91, 2.5], [7.17, 5.76, 9.82], [3.07, 2.44, 10.35], [2.26, 8.95, 5.77], [9.37, 3.96, 10.67], [4.53, 10.41, 3.28], [6.92, 1.6, 8.77], [7.44, 9.58, 1.98], [5.99, 10.04, 2.65], [10.02, 3.33, 1.38], [1.67, 1.33, 1.5], [5.63, 8.09, 9.38], [9.46, 3.48, 7.41], [7.77, 7.16, 10.65], [0.19, 6.78, 6.75], [9.06, 3.59, 9.11], [2.34, 9.32, 1.42], [0.26, 3.8, 6.53], [5.4, 10.26, 8.41], [8.34, 3.49, 2.16], [4.66, 1.38, 3.25], [9.68, 4.54, 2.67], [1.31, 7.05, 8.65], [7.72, 4.27, 10.06], [7.31, 10.12, 4.73], [0.17, 4.49, 8.37], [9.38, 6.23, 1.76], [8.53, 5.55, 0.33], [8.68, 8.4, 0.54], [3.55, 0.64, 4.25], [10.39, 2.08, 6.66], [1.6, 7.8, 3.62], [8.57, 9.98, 3.42], [9.09, 4.36, 5.72], [1.87, 8.6, 7.36], [2.24, 6.48, 1.67]], "C": [[9.25, 10.14, 7.6], [0.71, 2.57, 1.75], [3.86, 6.07, 1.93], [3.33, 1.93, 8.04], [10.58, 4.66, 5.26], [5.34, 0.66, 0.27], [1.63, 10.53, 2.21], [1.08, 1.57, 4.21], [9.92, 10.54, 3.44], [1.33, 5.25, 1.58], [0.28, 8.33, 6.98], [4.07, 2.04, 9.19], [6.54, 7.06, 9.77], [0.4, 6.0, 8.08], [3.02, 1.41, 0.76], [0.31, 6.09, 5.34], [8.57, 9.59, 10.26], [1.9, 3.48, 10.3], [6.89, 0.02, 8.49], [9.78, 7.75, 1.6], [5.37, 2.28, 2.42], [2.26, 8.18, 8.78], [1.13, 2.48, 6.65], [1.34, 3.62, 9.05], [1.72, 7.93, 1.99], [7.69, 9.88, 0.51], [10.19, 9.25, 7.34], [7.75, 4.07, 5.13], [0.05, 4.17, 3.82], [0.17, 8.42, 1.95], [0.89, 6.53, 4.15]], "N": [[4.93, 5.65, 2.18], [9.8, 1.11, 5.76], [3.18, 1.17, 5.6], [3.18, 9.54, 0.22], [4.98, 0.15, 7.15], [7.39, 0.08, 5.91], [2.26, 8.91, 4.42], [4.77, 9.07, 9.07]]}}, "density": {"method": "It's an input.", "g_per_cm3": 1.54}, "pressure": {"method": "The static pressure at that density, in r²SCAN+rVV10 by our DFT code.", "known_error": "It was within 1.5 GPa of VASP's in 19 films. It depends on the quench, and isn't a prediction of a deposited film's stress.", "gpa": -4.6}, "thermal_conductivity": {"method": "Calculated by the harmonic theory of Allen and Feldman, in r²SCAN+rVV10 without spin, by our plane-wave PAW DFT code. That relaxed the cell's atoms again at its volume, to 0.003 eV/Å, and found its force constants by perturbation theory, at 500 eV and the k-point (¼, ¼, ¼). They were interpolated to 4×4×4 wavevectors, with the long-ranged forces of the Born charges. A mode's diffusivity sums its couplings to the others by the heat flux, and we gave that sum's delta function a Gaussian's standard deviation of 2.1 meV, which is four spacings of the lower half of the modes. The modes have Bose–Einstein statistics, and the structure is frozen at every temperature. Anharmonicity, the long free paths of sound waves, any electrons' heat and a film's interfaces are left out.", "known_error": "It failed its check, and can read far too low. For 17 films of silicon nitride, silicon and carbon at room temperature, it gave a median 0.7 of the measured value, and 0.4 to 1.0 for eight in ten. It told them apart no better than one constant does. Hydrogenated silicon came out at a third of the measured value, and a bulk diamond-like carbon at under a tenth. Three carbon films read 0.8 to 1.5 at room temperature, and 0.4 to 0.9 at 100 K.", "at_300_k_w_per_m_k": 1.13, "along_x_y_and_z_at_300_k_w_per_m_k": [1.22, 0.973, 1.2], "by_temperature_w_per_m_k": {"100 K": 0.36, "150 K": 0.6, "200 K": 0.813, "250 K": 0.989, "300 K": 1.13, "400 K": 1.33, "500 K": 1.45, "600 K": 1.53}}, "dielectric_response": {"method": "Perturbation theory in r²SCAN+rVV10 by our DFT code, on a shifted 2×2×2 mesh, with the ions' part from the harmonic modes at Γ. One soft mode can dominate that part in a cell.", "known_error": "These weren't checked against measurements, and defect levels in a quenched cell's gap can inflate them. In 16 cells the electronic constant was a median 7% above that of a method in VASP, and the static one 11%.", "electronic_dielectric_constant": 8.53, "static_dielectric_constant": 11.3, "mean_born_charges_e": {"B": 0.98, "C": -1.34, "N": -2.44}}, "notes_on_the_results": {"remarks": ["At this density 3 of the 6 melts ended with a large hole, or with no network that runs through the cell in all three directions, and are left out.", "The cells that count have small voids, as 5% of their volume lies over 2.5 Å from any atom."]}, "run_times": ["r²SCAN+rVV10 relaxation, perturbation theory with a field and Allen–Feldman sums in our DFT code (101 atoms): 541 s on 16 vCPUs (AMD EPYC)."]}